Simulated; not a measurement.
{"material": "amorphous SiO₂/largely crystalline HfO₂ with an oxide layer of 75% B and 25% Ag", "family": "dipole layers between amorphous silica and largely crystalline hafnia", "design": {"dopant": "Ag", "codopant": "B", "share": 75}, "added_cations_1e14_per_cm2": {"Ag": 1.81, "B": 5.44}, "method": "Learned potentials made this structure. NEP89 quenched the two films, and PET-MAD relaxed them, and then, with every mass set to 25 u, melted the middle of the stack at 5000 K, held it at 3200 K for 4.5 ps, cooled it to 1400 K in 9 ps and then to 100 K, and relaxed it. r²SCAN at 500 eV (PAW, Γ point, dipole correction) then relaxed it for up to 12 steps, towards 0.12 eV/Å. Atoms tagged 0 stayed where the potentials put them, and those tagged 2 moved as one body. The undoped stacks' and crystalline oxides' values were calculated beforehand in the DFT code, with the same PAW files. A threshold shift is the vacuum step of a blank, which is the same stack with a layer of HfO₂, less this stack's.", "check_against_measurements": "This method missed its check: for six elements, differences between mean shifts were 0.32 V off, where 0.25 was allowed and predicting no change gives 0.44. That supports a large change's direction, and not its size. The other quantities are unchecked. No measured shift was compared for Ag. No measured shift was compared for B.", "limits": "There is no silicon channel, gate metal or fixed charge, and the layer was put at the interface by hand. The potentials have no explicit long-range electrostatics. PET-MAD's energies favour large dipoles more than r²SCAN's do, so it probably exaggerates differences between layers. The slab's free faces can set its gap. The melt's height is fixed by an assumed volume for each oxide, which the added thickness mostly repeats.", "note": "This is one small glass. Its step scatters from glass to glass by 0.6 to 1.2 V, depending on the layer, so only the mean of many is a prediction. A state's shares are as the DFT code divides it among the atoms, and another division would give other shares.", "zero_of_the_shifts": "The blank only adds HfO₂ to HfO₂, which should shift nothing, yet its vacuum step lies 0.26 ± 0.05 V from that of the stack with no layer, for an unknown cause. So the zero of these shifts is unsure by about that much, and those from the blank were mostly more negative than the measured ones.", "threshold_shift_of_all_cells_V": {"mean": -0.613, "standard_error": 0.095, "cells": 127, "mean_from_the_stack_with_no_layer": -0.352}, "r2SCAN": {"vacuum_step_hafnia_less_silica_eV": -0.594, "slab_gap_eV": 3.378, "highest_filled_state_shares": {"Si": 0.0, "O": 0.95, "Hf": 0.05, "B": 0.0, "Ag": 0.0}, "lowest_empty_state_shares": {"Si": 0.03, "O": 0.45, "Hf": 0.12, "B": 0.01, "Ag": 0.38}, "threshold_shift_V": -1.548, "largest_force_left_eV_per_angstrom": 0.094, "dopants": {"Ag": {"effective_coordination_number": 3.37, "oxygen_bond_angstrom": 2.402, "share_of_its_oxygens_on_Si": 0.86, "share_of_its_oxygens_on_Hf": 0.29}, "B": {"effective_coordination_number": 2.94, "oxygen_bond_angstrom": 1.369, "share_of_its_oxygens_on_Si": 0.24, "share_of_its_oxygens_on_Hf": 0.76}}, "Si_O_Si_bridges": 44, "oxygens_on_one_Si": 8, "O_O_bonds": 0}, "structure_from_the_learned_potentials": {"cell_angstrom": [10.5, 10.5, 29.0], "elements": "Si Si O O O Si O Si Si O O Si O O Si O O O O O O Si O O Si Si Si Si O O O Si O O O O Si O Si O O O O O Si O O O Si O O Si O Si O O Si O O O Si O Si O O O O O Si O Si O Hf O Hf O O O O O O O O O Hf Hf Hf Hf O O O O O O O Hf Hf Hf O O O O O Hf Hf O O O O Hf O Hf O O O Hf O Hf Hf O Hf O O Hf O O O O Hf Hf Hf O Hf O O O O O Hf O Hf O O O B B B O Ag B O O O B O B O O O O Ag O", "tags": "110100111011100001001011010000100110001000000011011111000101111100111011111111111121212121222112112221222221222212122122121212212121112121111222111111111111111111", "positions_angstrom": [[10.225, 4.549, 12.514], [5.665, 7.483, 9.69], [6.332, 1.3, 5.39], [4.64, 4.131, 13.349], [5.314, 8.679, 8.598], [4.929, 1.329, 6.244], [4.7, 1.805, 12.08], [7.966, 3.606, 10.741], [1.228, 10.13, 12.579], [9.841, 3.925, 7.118], [6.412, 3.657, 11.277], [9.015, 0.862, 11.833], [0.774, 3.572, 11.731], [1.359, 10.039, 5.637], [8.41, 9.022, 7.584], [3.289, 8.158, 5.817], [5.456, 6.79, 6.614], [8.815, 4.618, 11.673], [3.045, 9.826, 7.83], [9.927, 9.384, 7.155], [4.407, 6.574, 10.206], [8.284, 3.799, 7.579], [2.743, 2.369, 10.464], [0.106, 0.559, 11.855], [10.483, 0.13, 6.282], [10.186, 7.526, 12.69], [7.74, 1.018, 6.165], [6.879, 6.454, 7.308], [4.402, 2.863, 6.324], [0.426, 1.409, 7.152], [2.632, 0.161, 12.022], [3.821, 6.833, 6.596], [3.861, 0.31, 5.554], [6.692, 2.601, 13.644], [10.012, 4.035, 14.022], [8.003, 7.577, 6.979], [0.567, 2.962, 7.544], [3.082, 6.84, 8.075], [1.568, 3.487, 10.328], [7.867, 2.301, 7.151], [8.279, 9.181, 9.176], [9.19, 0.723, 5.411], [6.716, 6.516, 8.927], [3.444, 5.372, 5.97], [4.472, 10.071, 8.603], [1.948, 3.514, 6.969], [8.709, 1.006, 13.399], [4.256, 0.135, 10.09], [2.856, 9.693, 6.2], [0.317, 6.06, 12.442], [8.621, 2.136, 10.956], [3.364, 5.744, 9.254], [6.494, 8.14, 10.904], [7.356, 1.242, 14.248], [8.104, 3.951, 9.171], [0.556, 2.949, 9.162], [3.469, 4.04, 6.92], [0.84, 8.605, 12.276], [7.447, 10.14, 6.946], [9.777, 7.576, 14.279], [5.584, 3.062, 12.552], [6.34, 6.52, 17.513], [4.298, 4.709, 14.825], [3.697, 6.197, 14.583], [3.98, 4.497, 8.425], [5.157, 0.792, 7.778], [2.151, 5.014, 10.055], [8.015, 10.192, 11.423], [3.563, 1.144, 11.141], [7.414, 4.981, 6.883], [7.994, 8.752, 10.738], [9.001, 7.796, 11.581], [9.226, 3.714, 18.164], [7.528, 9.593, 18.75], [7.632, 6.905, 19.218], [3.096, 3.806, 15.686], [9.424, 2.763, 19.94], [5.863, 0.106, 19.978], [6.484, 1.048, 17.204], [2.965, 9.713, 16.012], [9.535, 0.201, 19.876], [8.188, 1.604, 15.598], [2.426, 9.666, 23.601], [4.173, 0.072, 17.995], [2.423, 2.982, 22.076], [1.719, 4.495, 17.198], [5.923, 8.231, 22.081], [5.946, 4.328, 17.978], [4.174, 6.827, 21.595], [2.471, 0.26, 19.73], [9.425, 9.662, 23.606], [7.673, 9.349, 21.788], [2.423, 1.606, 23.548], [9.333, 7.896, 19.917], [5.712, 8.542, 16.394], [4.176, 0.316, 23.173], [10.212, 7.016, 16.189], [7.695, 1.123, 19.603], [2.424, 6.856, 23.551], [0.674, 9.349, 21.785], [0.677, 6.828, 21.594], [0.743, 0.009, 18.013], [0.674, 4.099, 21.783], [5.924, 2.983, 22.076], [7.675, 0.315, 23.174], [2.421, 4.414, 23.602], [7.672, 6.829, 21.595], [0.707, 2.891, 17.855], [4.173, 1.578, 21.592], [7.674, 5.566, 23.174], [0.676, 1.577, 21.59], [9.424, 2.982, 22.075], [8.105, 5.057, 19.126], [5.925, 4.41, 23.605], [5.965, 8.178, 19.854], [4.173, 5.566, 23.176], [7.675, 1.578, 21.591], [5.075, 10.418, 16.134], [0.675, 5.565, 23.173], [9.424, 6.853, 23.548], [0.79, 1.461, 19.492], [4.174, 4.1, 21.787], [2.579, 8.145, 19.822], [9.424, 8.232, 22.08], [0.763, 8.191, 17.371], [4.177, 9.352, 21.784], [9.424, 1.602, 23.544], [10.278, 5.182, 17.131], [2.425, 8.232, 22.078], [4.137, 1.525, 19.461], [0.675, 0.316, 23.172], [4.121, 7.462, 17.749], [3.776, 6.525, 19.526], [8.663, 1.63, 17.846], [5.923, 9.66, 23.61], [6.051, 2.68, 19.607], [9.425, 4.412, 23.603], [2.494, 2.698, 19.947], [2.489, 9.383, 18.2], [1.656, 6.117, 15.785], [9.677, 9.187, 18.486], [5.925, 1.6, 23.543], [7.675, 4.1, 21.786], [5.921, 6.851, 23.55], [6.37, 9.444, 19.489], [3.872, 2.721, 16.347], [5.407, 7.496, 17.173], [6.276, 0.118, 14.501], [0.199, 1.985, 14.719], [7.704, 1.504, 16.856], [8.742, 7.614, 17.417], [2.47, 5.314, 18.722], [1.4, 10.26, 14.236], [2.199, 9.351, 14.965], [5.459, 4.614, 15.901], [2.549, 6.795, 14.996], [4.138, 2.992, 17.688], [4.157, 1.695, 15.603], [7.588, 3.715, 17.043], [5.447, 5.445, 19.547], [8.01, 4.423, 14.933], [2.2, 8.039, 14.548]]}, "structure_after_r2SCAN": {"cell_angstrom": [10.5, 10.5, 29.0], "elements": "Si Si O O O Si O Si Si O O Si O O Si O O O O O O Si O O Si Si Si Si O O O Si O O O O Si O Si O O O O O Si O O O Si O O Si O Si O O Si O O O Si O Si O O O O O Si O Si O Hf O Hf O O O O O O O O O Hf Hf Hf Hf O O O O O O O Hf Hf Hf O O O O O Hf Hf O O O O Hf O Hf O O O Hf O Hf Hf O Hf O O Hf O O O O Hf Hf Hf O Hf O O O O O Hf O Hf O O O B B B O Ag B O O O B O B O O O O Ag O", "tags": "110100111011100001001011010000100110001000000011011111000101111100111011111111111121212121222112112221222221222212122122121212212121112121111222111111111111111111", "positions_angstrom": [[10.224, 4.684, 12.485], [5.669, 7.484, 9.696], [6.332, 1.3, 5.39], [4.575, 4.392, 13.203], [5.314, 8.679, 8.598], [4.929, 1.329, 6.244], [4.705, 1.98, 12.014], [7.909, 3.71, 10.738], [1.163, 10.319, 12.482], [9.841, 3.925, 7.118], [6.334, 3.89, 11.156], [8.94, 0.952, 11.798], [0.758, 3.67, 11.719], [1.359, 10.039, 5.637], [8.41, 9.022, 7.584], [3.289, 8.158, 5.817], [5.456, 6.79, 6.614], [8.812, 4.7, 11.639], [3.045, 9.826, 7.83], [9.927, 9.384, 7.155], [4.412, 6.572, 10.202], [8.284, 3.799, 7.579], [2.751, 2.458, 10.414], [0.035, 0.696, 11.715], [10.483, 0.13, 6.282], [10.206, 7.672, 12.613], [7.74, 1.018, 6.165], [6.879, 6.454, 7.308], [4.402, 2.863, 6.324], [0.426, 1.409, 7.152], [2.605, 0.321, 11.995], [3.821, 6.833, 6.596], [3.861, 0.31, 5.554], [6.713, 2.94, 13.484], [9.997, 4.224, 13.999], [8.003, 7.577, 6.979], [0.567, 2.962, 7.544], [3.082, 6.84, 8.075], [1.544, 3.539, 10.318], [7.867, 2.301, 7.151], [8.279, 9.181, 9.176], [9.19, 0.723, 5.411], [6.716, 6.516, 8.927], [3.444, 5.372, 5.97], [4.472, 10.071, 8.603], [1.948, 3.514, 6.969], [8.683, 1.168, 13.363], [4.246, 0.187, 10.078], [2.856, 9.693, 6.2], [0.323, 6.195, 12.391], [8.445, 2.201, 10.95], [3.366, 5.752, 9.251], [6.482, 8.163, 10.904], [7.351, 1.604, 14.161], [8.104, 3.951, 9.171], [0.556, 2.949, 9.162], [3.469, 4.04, 6.92], [0.834, 8.774, 12.188], [7.447, 10.14, 6.946], [9.779, 7.832, 14.177], [5.524, 3.304, 12.446], [6.234, 7.06, 17.35], [4.209, 5.099, 14.623], [3.576, 6.548, 14.289], [3.98, 4.497, 8.425], [5.157, 0.792, 7.778], [2.117, 5.06, 10.015], [7.98, 10.234, 11.434], [3.58, 1.25, 11.104], [7.414, 4.981, 6.883], [7.971, 8.801, 10.736], [9.005, 7.849, 11.521], [9.146, 4.271, 18.017], [7.425, 10.198, 18.579], [7.52, 7.471, 19.079], [2.988, 4.272, 15.504], [9.326, 3.362, 19.799], [5.779, 0.698, 19.853], [6.38, 1.669, 17.05], [2.865, 10.258, 15.895], [9.434, 0.78, 19.744], [8.153, 2.11, 15.472], [2.327, 10.284, 23.46], [4.11, 0.605, 17.891], [2.325, 3.6, 21.934], [1.7, 4.984, 17.094], [5.825, 8.849, 21.94], [5.879, 4.884, 17.83], [4.075, 7.445, 21.454], [2.382, 0.842, 19.586], [9.327, 10.28, 23.465], [7.575, 9.967, 21.647], [2.325, 2.224, 23.407], [9.212, 8.489, 19.781], [5.595, 9.067, 16.246], [4.077, 0.934, 23.032], [10.171, 7.514, 16.14], [7.604, 1.714, 19.476], [2.326, 7.474, 23.41], [0.576, 9.967, 21.644], [0.578, 7.446, 21.453], [0.648, 0.572, 17.888], [0.575, 4.717, 21.642], [5.826, 3.601, 21.934], [7.577, 0.933, 23.033], [2.323, 5.032, 23.461], [7.574, 7.447, 21.454], [0.619, 3.414, 17.714], [4.074, 2.196, 21.45], [7.576, 6.184, 23.033], [0.578, 2.195, 21.449], [9.326, 3.6, 21.934], [7.955, 5.615, 18.913], [5.827, 5.028, 23.463], [5.879, 8.776, 19.701], [4.075, 6.184, 23.035], [7.577, 2.196, 21.45], [5.004, 10.956, 16.043], [0.576, 6.183, 23.032], [9.326, 7.471, 23.407], [0.698, 2.032, 19.357], [4.076, 4.718, 21.646], [2.474, 8.72, 19.694], [9.326, 8.85, 21.938], [0.697, 8.757, 17.242], [4.079, 9.97, 21.643], [9.326, 2.22, 23.403], [10.259, 5.726, 17.067], [2.327, 8.85, 21.937], [4.033, 2.099, 19.327], [0.577, 0.934, 23.03], [4.02, 8.021, 17.631], [3.678, 7.095, 19.406], [8.571, 2.21, 17.721], [5.825, 10.278, 23.468], [5.96, 3.28, 19.434], [9.326, 5.03, 23.461], [2.396, 3.282, 19.803], [2.401, 9.939, 18.078], [1.644, 6.609, 15.704], [9.567, 9.766, 18.349], [5.827, 2.218, 23.402], [7.576, 4.718, 21.644], [5.823, 7.469, 23.409], [6.276, 10.041, 19.331], [3.764, 3.228, 16.191], [5.294, 8.032, 17.036], [6.225, 0.538, 14.43], [0.193, 2.209, 14.731], [7.608, 2.13, 16.721], [8.662, 8.162, 17.294], [2.398, 5.863, 18.602], [1.233, 10.575, 14.13], [2.135, 9.78, 14.875], [5.351, 5.095, 15.729], [2.522, 7.213, 14.84], [3.982, 3.535, 17.531], [4.078, 2.202, 15.454], [7.504, 4.213, 16.874], [5.346, 6.027, 19.385], [7.951, 4.863, 14.737], [2.275, 8.491, 14.448]]}, "run_times": ["melt and quench of 2 cells with the learned potential PET-MAD, 64 runs (162 atoms): 2,825 to 5,617 s each on 4 vCPUs (AMD EPYC, Intel Xeon).", "r²SCAN relaxation, 127 runs (162 atoms): 125 to 1,172 s each on 16 vCPUs (AMD EPYC, Intel Xeon).", "HSE06 single point, 4 runs (162 atoms): 470 to 717 s each on 16 vCPUs (AMD EPYC, Intel Xeon)."]}